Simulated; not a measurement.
{"formula": "Ba2SrPd", "space_group": "Immm", "property": "one free layer's structure and bands, and the energy to peel it off the crystal", "method": {"name": "r²SCAN+rVV10", "program": "dft", "known_error": "In our tests its exfoliation energies lay within the wide scatter of measurements for three crystals and 35% under the one measurement for a fourth, and of gapless layers only graphene has been compared, whose work function it put 0.3 eV too low."}, "notes": ["Those differ slightly, which adds to the error of any difference between the runs, and can by itself fail a check.", "The layer's values leave out spin–orbit coupling.", "The layer was relaxed with about 14 Å of vacuum between its images, keeping its symmetry, and wasn't tested for distortions or unstable vibrations. Its cell is converged to about 0.3% by its stress, with any steps made between relaxations in fixed cells.", "The space group and the ground state are the bulk crystal's, as are the sizes of the errors in the later notes, though their warnings about the method hold for the layer too."], "caution": "Some of these results are doubtful; see the notes after them.", "values": {"exfoliation_energy_meV_per_Å2": 38.2, "exfoliation_energy_meV_per_atom": 268, "layer_band_gap_eV": 0.0, "layer_states_at_fermi_level_per_eV_per_atom": 1.03, "layer_work_function_eV": 2.22, "layer_magnetic_order": "none", "layer_thickness_between_outermost_nuclei_Å": 4.23, "layer_strain_when_freed_percent": {"least": -2.4, "greatest": 0.2}, "layer_spacing_in_the_crystal_Å": 6.76, "shortest_contact_between_layers_Å": 4.58}, "structure": {"free_layer": {"layer_group_in_its_standard_setting": "pmmm", "cell": {"a": 4.592, "b": 5.975, "gamma": 90.0}, "columns": ["element", "x", "y", "height_Å"], "atoms": [["Ba", 0.0, 0.0, -2.115], ["Ba", 0.0, 0.0, 2.115], ["Sr", 0.5, 0.5, 0.0], ["Pd", 0.5, 0.0, 0.0]], "relaxed_in": "r²SCAN+rVV10"}, "bulk_crystal": {"cell": {"a": 4.581, "b": 6.122, "c": 13.528}, "sites": [["Ba", "4i", 0, 0, 0.3433], ["Sr", "2a", 0, 0, 0], ["Pd", "2d", 0.5, 0, 0.5]], "relaxed_in": "r²SCAN+rVV10", "starting_structure": "a calculated one from the Alexandria database"}}, "ground_state": {"method": "r²SCAN+rVV10", "program": "dft", "energy_above_hull_meV_per_atom": 0, "magnetic_order": "none"}, "notes_on_the_results": {"notes": ["The shortest contact between the crystal's layers is Ba–Ba, which may be partly a chemical bond, unlike those in the van der Waals crystals of our tests.", "The remaining notes are on the crystal's structure and ground state.", "Learned potentials relaxed some other structures of this formula and put them higher, and DFT didn't calculate them, so one may still be lower."]}, "run_times": {"this_property": ["r²SCAN+rVV10 single point, 3 runs (4 atoms, 1,080 k-points): 21 to 29 s each on 16 vCPUs (AMD EPYC), summing to 73 s.", "r²SCAN+rVV10 single point, 4 runs (4 atoms, cell with vacuum): from 34 s (120 k-points) to 5.7 min (108 k-points, spin-polarised) on 4 vCPUs (AMD EPYC), summing to 11 min.", "r²SCAN+rVV10 relaxation in a fixed cell, 5 runs (4 atoms, 108 k-points, cell with vacuum): from 22 s (2 steps) to 26 s (3 steps) on 16 vCPUs (AMD EPYC), summing to 2.0 min.", "r²SCAN+rVV10 single point with band energies (4 atoms, 120 k-points, bands at 120 k-points, cell with vacuum): 19 s on 16 vCPUs (AMD EPYC).", "Together these used 1.7 vCPU-hours."]}}